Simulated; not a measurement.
{"fragment": "Si3H8", "formula": "Si3H8", "covered_by": "PF3*, 5 in the cell, or 4.3 a nm²", "face": "CoSi(100)", "about": "Part of a network of reactions for the thermal atomic layer deposition of CoSi on itself. The slab was cut from the crystal at rev-vdW-DF2's lattice (a = 4.419 Å), and is 7.5 Å thick, with its lowest 50% of atoms held and Co and Si outermost. In rev-vdW-DF2 it had the lowest surface energy, by only 1 to 3%, of 29 endings of 6 low-index faces that aren't polar, each in its smallest cell, at chemical potentials midway between those of the film's equilibria with its two neighbouring solids. In rev-vdW-DF2's tests of this slab with Cl, CO and an adatom, a finer k-mesh than the energies' moved an energy of adsorption by up to 0.008 eV (0.5%), a wider cell (where the site was the same) by 0.005 eV (0.3%), and more held layers by 0.01 eV (0.7%), where the percentages are of those energies' mean size. The clean slab has no moment in rev-vdW-DF2, but r²SCAN+rVV10 has a magnetic state that is 20 meV an atom lower, which isn't used.", "method": "Plane-wave PAW DFT in our DFT code. rev-vdW-DF2 made the structures and vibrations, from starts that learned potentials proposed, and r²SCAN+rVV10, optB88-vdW and RPBE are single points on those structures. optB88-vdW is close kin to rev-vdW-DF2, so their agreement shows little. RPBE has no dispersion, so it binds large fragments too weakly, to the slab and to each other. A star marks what is adsorbed. Energies are electronic, with no zero-point energy unless they say so. PET-MAD ran with D3 dispersion. The slab is Co48Si48, with its lowest 48 atoms held, in a cell of 1.17 nm² by 27.5 Å, with a dipole correction. Its k-mesh is 2×2 shifted for structures and 3×3 for energies, which are extrapolated from a Gaussian smearing of 0.2 eV. Each energy had a search for lower electronic states. rev-vdW-DF2's also tested for a magnet, and the other methods have spin only where it found one. In a bond or a structure the slab's atoms are marked (s) and the layer's (l), and z is from the slab's highest atom under the layer alone. Atoms count as bonded within 1.22 times the sum of their covalent radii plus 0.1 Å, and hollows of different stacking aren't told apart. Wavenumbers are with the slab held still, so by the reduced mass the stretch of a bond to one of its atoms is too low, by up to about half where that atom is much the lighter. The layer is held still too, so the stretch of a heavy atom's bond to one of its light atoms can be several times too low. The layer's copies are spectators, and whatever the equation names is added to them. Every structure has that same count, which stay whole on the slab but are arranged anew, and its energy is taken against the layer alone, as its own search arranged it, which needn't be the lowest way. What is added can squeeze the spectators into the rest of a small cell, which can cost more than on a wide face at this coverage. Only a metal atom that is added, bare or in a complex, may bond to spectators, and not if one of its ligands is their like. Any other bond to one counts as another species, and so as another step. Whether such a layer would form, or last at a process's temperature, isn't tested here.", "the_layer_alone_in_rev-vdW-DF2": {"copies_by_their_bonds": {"P to 1 Co": 5}}, "known_errors": ["Against 9 binding energies of H, O and small molecules on Ru, Rh and Ir, derived from measurements, the mean absolute error was 0.33 eV (29% of the mean size) in rev-vdW-DF2, 0.49 (43%) in r²SCAN+rVV10, 0.33 (29%) in optB88-vdW and 0.29 (25%) in RPBE. In rev-vdW-DF2, all of them were too strong. RPBE's error is mostly that of NH₃ and two alkanes, which it binds too weakly or not at all. In rev-vdW-DF2, 7 differences between them of over 0.2 eV (0.61 on average) were 25% off, and 100% had the right sign. So rev-vdW-DF2 missed our pass mark (0.2 eV and 25%, with differences under 50% off and 85% right in sign). Trends between faces are barely tested. No measured case had a halogen, a precursor or a large ligand, or was on Mo or a compound.", "That check is of clean faces. Among spectators only two values were checked, water's binding among O on Ru and CO's barrier to burning among O on Rh (with 0.44 of a layer, against the measured 0.5), and the mean absolute error was 0.18 eV (20% of the mean size) in rev-vdW-DF2, 0.33 (37%) in r²SCAN+rVV10, 0.18 (21%) in optB88-vdW and 0.27 (30%) in RPBE. These are too few for a pass.", "A lower arrangement may exist. A fragment that is no step's reactant has seldom had such a start.", "Of 161 random states and tops on covered faces, a search twice as long from another seed found one lower by over 0.1 eV for 29 (18%), by 1.12 eV at most, and only a higher one for 25. It found one for 1 of the 2 that had none.", "In 14 random cases with no spin in the narrower cells, VASP's r²SCAN+rVV10 gave the saddles' heights over their two ends within 0.008 eV of this program's on average (1.0% of their mean size), and 0.04 eV at worst."], "search": "The learned potential PET-MAD relaxed 56 starts, and then 32 changes to the lowest. The starts brought the free molecule down onto the layer or into a hole in it, or took its poses from the clean face, so a lower form may lie behind a barrier. Some were set aside, as a spectator rose out of contact with the slab (23 starts); a spectator broke up (1 start). Another learned potential relaxed the lowest again. DFT relaxed 6 of the proposed structures.", "reaction": "Si3H8(g) → Si3H8*", "its_energy_eV": {"covered": {"rev-vdW-DF2": -1.18, "r²SCAN+rVV10": -1.38, "optB88-vdW": -1.25, "RPBE": 0.07, "range": "1.45 eV, 149% of their mean size (0.20 eV without RPBE)", "signs": "differ, but only by RPBE's"}, "clean": {"rev-vdW-DF2": -3.47, "r²SCAN+rVV10": -4.01, "optB88-vdW": -3.15, "RPBE": -2.1}}, "rise_from_the_clean_face_eV": {"rev-vdW-DF2": 2.29, "r²SCAN+rVV10": 2.63, "optB88-vdW": 1.9, "RPBE": 2.17, "range": "0.73 eV, 32% of their mean size (0.73 eV without RPBE)", "signs": "agree"}, "entrance": "PET-MAD pressed the molecule through the layer onto the slab and lifted it off in several ways, and DFT relaxed only the highest point of the lowest one or two, with the height of its centre held and springs that keep its bonds from stretching far, which can raise it. A point whose layer then moved by over 0.8 Å is passed over, so the easiest way in may be lower. It lay 4.7 Å from the slab, and at -0.25 eV against the free molecule in rev-vdW-DF2. So no clear barrier over the gas was seen, but the potential may hide one further in.", "in_rev-vdW-DF2": {"bonded": "Si to 1 Co; H to 1 Co", "bonded_on_the_clean_face": "Si to 1 Co; H to 1 Co (×3); Si to 1 Co and 1 Si (×2)", "bonds_to_the_slab_Å": {"Si1–Co(s)": [2.41], "H2–Co(s)": [1.56]}, "own_bonds_Å": {"Si1–H2": 1.72, "Si1–H3": 1.49, "Si1–H4": 1.5, "Si1–Si5": 2.37, "Si5–H6": 1.49, "Si5–H7": 1.5, "Si5–Si8": 2.35, "Si8–H9": 1.49, "Si8–H10": 1.49, "Si8–H11": 1.49}, "bader_charge_e": 0.11, "bader_charges_e": {"Si1": 1.67, "Si5": 1.31, "Si8": 1.97}, "work_function_eV": {"the_layer_alone": 5.52, "with_it": 5.29}, "wavenumbers_cm-1": "40 49 73 85 97 112 165 224 355 358 386 428 466 489 537 620 649 696 738 836 850 900 916 919 968 1660 2074 2142 2147 2155 2161 2165 2198", "to_the_nearest_spectators_Å": ["H4–F(l) 2.80", "H3–P(l) 3.00", "Si1–F(l) 3.12"], "structure_Å": "Si1 0.00 0.00 2.30; H2 0.51 -1.34 1.34; H3 0.70 1.31 2.34; H4 -1.48 0.21 2.48; Si5 0.62 -1.14 4.28; H6 0.65 -2.62 4.10; H7 1.98 -0.68 4.71; Si8 -1.02 -0.49 5.83; H9 -1.09 1.01 5.84; H10 -2.35 -1.02 5.39; H11 -0.72 -0.97 7.21; Co(s) 0.25 -0.61 -0.01; F(l) -4.22 -0.36 2.60; P(l) 3.43 2.54 2.07; F(l) -1.22 2.85 2.71"}, "doubts": ["Some of these results are doubtful; see the notes after them."], "notes_on_the_results": {"doubts": ["In rev-vdW-DF2 2 of 4 starts of Si3H8* on the clean face didn't stay as they were. The lowest of those became SiH3SiH2SiH2* + H*, 0.19 eV above the given state, which may be short-lived.", "On PET-MAD 58 of 112 starts of Si3H8* on the clean face broke up, so it may split as it lands. Its state is only the lowest that stayed whole."]}, "run_times": ["a search for a fragment's layers with the learned potential PET-MAD (132 atoms): 3,594 s on 16 vCPUs (AMD EPYC).", "anneals by molecular dynamics, and relaxations with a learned potential, and not DFT (116 atoms): 90 s on one shared H100.", "relaxations with a learned potential, and not DFT, 2 runs (116 to 127 atoms): 1 to 2 s each on one shared H100.", "rev-vdW-DF2 relaxation of a slab in our DFT code, 10 runs (116 to 127 atoms): 108 to 1,075 s each on 16 vCPUs (AMD EPYC, Intel Xeon).", "rev-vdW-DF2 single point on a slab in our DFT code, with a search for lower electronic states, 7 runs (116 to 127 atoms): 44 to 1,385 s each on 16 vCPUs (AMD EPYC, Intel Xeon).", "a search for a fragment's poses with the learned potential PET-MAD (107 atoms): 1,563 s on 16 vCPUs (AMD EPYC).", "a search for a fragment's poses among spectators with the learned potential PET-MAD (127 atoms): 1,324 s on 16 vCPUs (Intel Xeon).", "r²SCAN+rVV10 single point on a slab in our DFT code, with a search for lower electronic states, 4 runs (116 to 127 atoms): 174 to 1,017 s each on 16 vCPUs (AMD EPYC, Intel Xeon).", "optB88-vdW single point on a slab in our DFT code, with a search for lower electronic states, 4 runs (116 to 127 atoms): 72 to 152 s each on 16 vCPUs (AMD EPYC, Intel Xeon).", "RPBE single point on a slab in our DFT code, with a search for lower electronic states, 4 runs (116 to 127 atoms): 54 to 238 s each on 16 vCPUs (AMD EPYC, Intel Xeon).", "rev-vdW-DF2 force constants of an adsorbate by finite differences in our DFT code, 2 runs (127 atoms): 609 to 627 s each on 16 vCPUs (AMD EPYC).", "rev-vdW-DF2 relaxation with a molecule's height held in our DFT code, with the learned potential PET-MAD choosing the steps, 2 runs (127 atoms): 217 to 221 s each on 16 vCPUs (Intel Xeon)."]}